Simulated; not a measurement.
{"formula": "Ti6Ni7Al16", "space_group": "Fm-3m", "property": "a calculation that gave no result", "of": {"calculation": "a core-hole calculation", "settings": {"element": "Ti", "functional": "hse06"}}, "method": {"name": "a core-hole calculation in HSE06, for the crystal as relaxed in r²SCAN", "program": "dft"}, "structure": {"cell": {"a": 11.734}, "sites": [["Ti", "24e", 0.3173, 0, 0], ["Ni", "4a", 0, 0, 0], ["Ni", "24d", 0, 0.25, 0.25], ["Al", "32f", 0.119, 0.119, 0.119], ["Al", "32f", 0.3372, 0.3372, 0.3372]], "relaxed_in": "r²SCAN", "starting_structure": "a calculated one from the Materials Project"}, "ground_state": {"method": "r²SCAN", "program": "dft", "energy_above_hull_meV_per_atom": 0, "magnetic_order": "none"}, "notes_on_the_results": {"notes": ["The DFT code gave no binding energy, since with the hole the supercell's moments or occupations changed by more than it allows for a hole."]}, "run_times": {"this_calculation": ["HSE06 single point (29 atoms, 4×4×4 k-mesh): 53 s on 16 vCPUs (AMD EPYC).", "HSE06 ΔSCF core-level binding energy from a ground state and a spin-polarised core-hole run, with its final state rejected (29 atoms, 4×4×4 k-mesh): 15 min on 16 vCPUs (AMD EPYC).", "Together these used 4.2 vCPU-hours."]}}